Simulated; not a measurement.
{"formula": "Fe3Ga", "space_group": "Fm-3m", "property": "relaxed structure and formation energy", "method": {"name": "r²SCAN", "program": "dft", "known_error": "On magnetic metals in our tests, it missed measured formation enthalpies by 0.08 eV per atom and volumes by 2% on average."}, "notes": ["A learned potential took the relaxation's first steps, and DFT finished it. No distortion of lower symmetry was looked for, except any that an order of spins or orbitals brings, so the crystal may be unstable against one.", "The hull is built from a list of measured and predicted phases of these elements, in the same method. Most of those were relaxed by a learned potential and then loosely by DFT, which in a few left the potential's cell as it was.", "In our tests the cohesive energies of 22 transition metals missed by 0.4 eV per atom on average, and a compound carries its elements' errors in proportion.", "The states at the Fermi level are averaged over about 0.1 eV.", "A label such as Fe1 counts that element's sites, in the structure's order.", "The formation energy is relative to ferromagnetic bcc Fe and α-Ga.", "A real form can lie above another if it is made at high pressure or temperature. DFT can also misrank two forms, as r²SCAN puts rutile above anatase, and hcp Co above bcc.", "r²SCAN puts the magnetic metals Cr, Fe and Co too low in energy beside many of their compounds, so one that has been made can seem unstable, most of all where that element is among its competing phases. In our tests, the formation energies of CoSb, Co₂P, Zr₂Co, HfCo₂, FeGe, FeSi and Cr₃Si lay about 0.1 to 0.2 eV per atom above measured ones, but those of Pt's alloys with Cr or Fe (CrPt₃, FePt, FePt₃ and Fe₃Pt) lay about as far below.", "r²SCAN can give a metal moments that are too large, or that the real one lacks, and can choose the wrong order."], "structure": {"cell": {"a": 5.794}, "sites": [["Fe", "4a", 0, 0, 0], ["Fe", "8c", 0.25, 0.25, 0.25], ["Ga", "4b", 0.5, 0.5, 0.5]], "relaxed_in": "r²SCAN", "before_relaxation": {"source": "a calculated one from the Materials Project", "space_group": "Fm-3m", "cell": {"a": 5.783}, "sites": [["Fe", "4a", 0, 0, 0], ["Fe", "8c", 0.25, 0.25, 0.25], ["Ga", "4b", 0.5, 0.5, 0.5]]}}, "values": {"formation_energy_eV_per_atom": -0.061, "energy_above_hull_meV_per_atom": 65, "cohesive_energy_eV_per_atom": 4.27, "band_gap_eV": 0.0, "states_at_fermi_level_per_eV_per_atom": 1.19, "unenhanced_sommerfeld_coefficient_mJ_per_K2_per_mol_of_atoms": 2.8, "density_g_per_cm3": 8.1, "volume_Å3_per_atom": 12.16, "magnetic_order": "ferromagnetic", "kind_of_order_is_decided_in_this_method": true, "net_moment_μB_per_formula_unit": 7.67, "dimensions_of_bonding": 3, "is_polar": false, "nearest_neighbours_Å": {"Fe–Fe": 2.51, "Fe–Ga": 2.51}, "neighbours": {"Fe1": "8 Fe at 2.51 Å and 6 Ga at 2.90 Å", "Fe2": "10 Fe (4 at 2.51 and 6 at 2.90 Å) and 4 Ga at 2.51 Å", "Ga": "14 Fe (8 at 2.51 and 6 at 2.90 Å)"}, "lowest_mixture_of_other_formulas": [{"formula": "Fe7Ga3", "space_group": "C2/m", "share_of_atoms": 0.625, "formation_energy_eV_per_atom": -0.106, "structure_is_from": "OQMD"}, {"formula": "Fe5Ga", "space_group": "C2/m", "share_of_atoms": 0.375, "formation_energy_eV_per_atom": -0.09, "structure_is_by_analogy": true}], "energy_above_that_mixture_meV_per_atom": 39}, "measured": ["The measured magnetic order is ferromagnetic (quoted by Ruvalcaba et al., arXiv:2006.00647, 2020).", "The measured Curie temperature is 720 K (quoted by Wang et al., arXiv:2405.01800, 2024).", "A real order can be non-collinear, or repeat over a longer distance than any of the few arrangements that are calculated.", "Measured on GaFe3 (Pm-3m): volume 12.45 Å³/atom (diffraction).", "Measured on GaFe3 (Pm-3m): volume 12.67 Å³/atom (diffraction)."], "notes_on_the_results": {"notes": ["The crystal lies 65 meV per atom above another structure of this formula, a measured one (COD 1525358) in space group Pm-3m. That structure has a formation energy of −0.126 eV per atom and 12.1 Å³ per atom, and is listed with 4 atoms in its primitive cell. On its own mesh of k-points, that structure's gap is zero in r²SCAN (a full calculation may find another magnetic order).", "The relaxed crystal is itself among the listed phases, one from the Materials Project, and the Materials Project or the COD lists a sample in its space group."]}, "run_times": {"relaxation_and_ground_state": ["r²SCAN single point, 10 runs: from 2 s (4 atoms, 1,024 k-points, light settings) to 42 s (8 atoms, 864 k-points, spin-polarised) on 4 vCPUs, summing to 3.0 min.", "r²SCAN single point, 2 runs (16 atoms, spin-polarised): 25 s (256 k-points, light settings) and 54 s (480 k-points) on 16 vCPUs (AMD EPYC).", "r²SCAN relaxation (4 atoms, 9×9×9 k-mesh, spin-polarised, 7 steps): 22 s on 4 vCPUs (AMD EPYC).", "r²SCAN relaxation, 5 runs (spin-polarised): from 20 s (4 atoms, 16×16×16 k-mesh, 4 steps) to 5.5 min (16 atoms, 210 k-points, 15 steps) on 16 vCPUs, summing to 8.5 min.", "r²SCAN single point with band energies (4 atoms, 16×16×16 k-mesh, bands at 145 k-points, spin-polarised): 29 s on 4 vCPUs (AMD EPYC).", "Together these used 2.9 vCPU-hours."]}}